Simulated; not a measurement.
{"formula": "La2Ge3", "space_group": "Immm", "property": "relaxed structure and formation energy", "method": {"name": "r²SCAN", "program": "dft", "known_error": "On alloys and other crystals with few anions or none in our tests, it missed measured formation enthalpies by 0.05 eV per atom and volumes by 1.5% on average. Its competing phases and elements may have used any of our builds. Put on one zero, their energies agreed within 0.13 meV per atom in nine of ten, but about one magnetic run in fifty ended in another state."}, "notes": ["A learned potential took the relaxation's first steps, and DFT finished it. No distortion of lower symmetry was looked for, except any that an order of spins or orbitals brings, so the crystal may be unstable against one.", "The hull is built from a list of measured and predicted phases of these elements, in the same method. Most of those were relaxed by a learned potential and then loosely by DFT, which in a few left the potential's cell as it was.", "The states at the Fermi level are averaged over about 0.1 eV.", "A label such as Ge1 counts that element's sites, in the structure's order.", "The formation energy is relative to double hcp La and diamond Ge."], "caution": "Some of these results are doubtful; see the notes after them.", "values": {"formation_energy_eV_per_atom": -0.807, "energy_above_hull_meV_per_atom": 65, "cohesive_energy_eV_per_atom": 4.71, "band_gap_eV": 0.0, "states_at_fermi_level_per_eV_per_atom": 0.32, "unenhanced_sommerfeld_coefficient_mJ_per_K2_per_mol_of_atoms": 0.75, "density_g_per_cm3": 6.54, "volume_Å3_per_atom": 25.16, "magnetic_order": "none", "dimensions_of_bonding": 3, "is_polar": false, "nearest_neighbours_Å": {"Ge–Ge": 2.57, "La–Ge": 3.15}, "neighbours": {"La": "10 Ge (8 at 3.15 to 3.29 and 2 at 3.81 Å) and 4 La at 3.91 Å", "Ge1": "4 Ge at 2.91 Å and 8 La (4 at 3.29 and 4 at 3.81 Å)", "Ge2": "3 Ge (1 at 2.57 and 2 at 2.91 Å) and 6 La (2 at 3.15 and 4 at 3.23 Å)"}, "lowest_mixture_of_other_formulas": [{"formula": "La3Ge5", "space_group": "Fdd2", "share_of_atoms": 0.8, "formation_energy_eV_per_atom": -0.855, "structure_is_from": "the Materials Project"}, {"formula": "LaGe", "space_group": "Cmcm", "share_of_atoms": 0.2, "formation_energy_eV_per_atom": -0.942, "structure_is_from": "the Materials Project"}], "energy_above_that_mixture_meV_per_atom": 65}, "structure": {"cell": {"a": 4.328, "b": 6.459, "c": 9.001}, "sites": [["La", "4i", 0, 0, 0.2753], ["Ge", "2b", 0, 0.5, 0.5], ["Ge", "4g", 0, 0.3014, 0]], "relaxed_in": "r²SCAN", "before_relaxation": {"source": "a calculated one from the Alexandria database", "space_group": "Immm", "cell": {"a": 4.325, "b": 6.434, "c": 9.041}, "sites": [["La", "4i", 0, 0, 0.2768], ["Ge", "2b", 0, 0.5, 0.5], ["Ge", "4g", 0, 0.2984, 0]]}}, "notes_on_the_results": {"notes": ["Another structure of this formula, one built by analogy with a form of La₂Sn₃, in space group P-1, lies 51 meV per atom below the crystal. That structure has a formation energy of −0.858 eV per atom and 25.2 Å³ per atom, and is listed with 20 atoms in its primitive cell. On its own mesh of k-points, that structure's gap is zero in r²SCAN.", "No lower state came from starting with parallel spins."]}, "run_times": {"relaxation_and_ground_state": ["The learned potential PET-MAD, first guess at the structure, which DFT may not use (5 atoms): 19 s on 4 vCPUs (AMD EPYC).", "r²SCAN single point, 5 runs (5 atoms): from 11 s (80 k-points, spin-polarised) to 16 s (768 k-points) on 4 vCPUs (Intel Xeon), summing to 66 s.", "r²SCAN relaxation (5 atoms, 288 k-points, 5 steps): 20 s on 4 vCPUs (Intel Xeon).", "r²SCAN single point with band energies (5 atoms, 360 k-points, bands at 286 k-points): 24 s on 4 vCPUs (Intel Xeon).", "Together these used 8.6 vCPU-minutes."]}}